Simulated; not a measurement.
{"formula": "CoPdO2", "space_group": "R-3m", "property": "the elastic constants, and the bulk, shear and Young's moduli, in a hybrid", "method": {"name": "small strains in a hybrid, starting from the crystal as relaxed in r²SCANh", "program": "dft", "run_in": "r²SCANh", "as_run": ["The DFT code strained the relaxed crystal in r²SCANh. Its stresses are corrected for a coarse k-mesh by runs of r²SCAN. r²SCAN has next to no gap there, so that correction is rough. With unscreened exchange a metal's shear constants may be further off."], "by_quantity": ["bulk modulus: r²SCANh, Hill's mean"], "in_general": "The crystal is strained slightly along each independent direction, in the hybrid that relaxed it and its own magnetic order. Each cell's atoms are relaxed on a coarse k-mesh, and r²SCAN's change of stress on a fine one corrects for that, except in a magnetic or correlated insulator, or where a strain nearly closes r²SCAN's gap. The moduli are Hill's means at 0 K. The DFT code relaxes the crystal and each strained cell's atoms, and gives the stresses. Our own scripts combine them and fit the constants.", "caveats": ["Those differ slightly, which adds to the error of any difference between the runs, and can by itself fail a check."]}, "caution": "Some of these results are doubtful; see the notes after them.", "structure": {"cell": {"a": 2.82, "c": 17.678}, "sites": [["Co", "3a", 0, 0, 0], ["Pd", "3b", 0, 0, 0.5], ["O", "6c", 0, 0, 0.3874]], "relaxed_in": "r²SCANh", "starting_structure": "a calculated one from the Materials Project"}, "values": {"bulk_modulus_in_GPa": 237, "shear_modulus_in_GPa": 102, "Young's_modulus_in_GPa": 268}, "notes_on_the_results": {"notes": ["The DFT code strained the relaxed crystal in r²SCANh. Its stresses are corrected for a coarse k-mesh by runs of r²SCAN. r²SCAN has next to no gap there, so that correction is rough. With unscreened exchange a metal's shear constants may be further off.", "Elastic constants in GPa (atoms relaxed under strains of about 2%, x along a and y in the plane of a and b): C₁₁ = 364, C₁₂ = 137, C₁₃ = 138, C₃₃ = 644, C₄₄ = 63.7, C₁₄ = −5.1.", "A polycrystal, by Hill's mean: bulk modulus 237 GPa, shear modulus 102 GPa, Young's modulus 268 GPa, Poisson's ratio 0.31.", "With 800 k-points on the coarse mesh in place of 675, the bulk and shear moduli are 237 and 103 GPa, and single strains' stiffnesses move by up to 3%.", "Held at the hybrid's lattice and not its own, and with its atoms relaxed, r²SCAN gives a bulk modulus of 239 GPa and a shear modulus of 96.9 GPa."], "on_the_method": {"caveats": ["With 800 k-points on the coarse mesh in place of 675, the bulk and shear moduli are 237 and 103 GPa, and single strains' stiffnesses move by up to 3%."]}}, "run_times": {"this_calculation": ["r²SCAN relaxation in a fixed cell for the elastic constants, 5 runs (4 atoms, 26×26×26 k-mesh): from 25 s to 2.7 min (both of those: 3 steps) on 16 vCPUs, summing to 7.6 min.", "r²SCANh relaxation in a fixed cell for the elastic constants, 4 runs (4 atoms, 675 k-points, 3 steps): 3.1 to 3.8 min each on 16 vCPUs, summing to 13 min.", "r²SCAN single point for the elastic constants, 8 runs (4 atoms): from 12 s (675 k-points) to 15 s (800 k-points) on 4 vCPUs (AMD EPYC), summing to 1.9 min.", "r²SCAN single point for the elastic constants, 4 runs (4 atoms, 26×26×26 k-mesh): 20 to 56 s each on 16 vCPUs, summing to 2.1 min.", "r²SCANh single point for the elastic constants, 4 runs (4 atoms, 800 k-points): 50 to 93 s each on 16 vCPUs, summing to 4.7 min.", "Together these used 7.5 vCPU-hours."]}}